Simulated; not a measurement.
{"formula": "CaZn2", "space_group": "Imma", "property": "the elastic constants, and the bulk, shear and Young's moduli, in a hybrid", "method": {"name": "small strains in a hybrid, starting from the crystal as relaxed in r²SCANh", "program": "dft", "run_in": "r²SCANh", "as_run": ["The DFT code strained the relaxed crystal in r²SCANh. Its stresses are corrected for a coarse k-mesh by runs of r²SCAN. r²SCAN has next to no gap there, so a second coarse mesh checks that correction. With unscreened exchange a metal's shear constants may be further off."], "in_general": "The crystal is strained slightly along each independent direction, in the hybrid that relaxed it and its own magnetic order. Each cell's atoms are relaxed on a coarse k-mesh, and r²SCAN's change of stress on a fine one corrects for that, except in a magnetic or correlated insulator, or where a strain nearly closes r²SCAN's gap. The moduli are Hill's means at 0 K. The DFT code relaxes the crystal and each strained cell's atoms, and gives the stresses. Our own scripts combine them and fit the constants.", "caveats": ["Those differ slightly, which adds to the error of any difference between the runs, and can by itself fail a check."]}, "caution": "Some of these results are doubtful; see the notes after them.", "values": {"bulk_modulus_in_GPa": 49, "shear_modulus_in_GPa": 28, "Young's_modulus_in_GPa": 70}, "structure": {"cell": {"a": 4.567, "b": 7.335, "c": 7.47}, "sites": [["Ca", "4e", 0, 0.25, 0.0512], ["Zn", "8h", 0, 0.063, 0.6637]], "relaxed_in": "r²SCANh", "starting_structure": "a calculated one from the Materials Project"}, "notes_on_the_results": {"notes": ["The DFT code strained the relaxed crystal in r²SCANh. Its stresses are corrected for a coarse k-mesh by runs of r²SCAN. r²SCAN has next to no gap there, so a second coarse mesh checks that correction. With unscreened exchange a metal's shear constants may be further off.", "Elastic constants in GPa (atoms relaxed under strains of about 2%, x along a and y in the plane of a and b): C₁₁ = 119, C₁₂ = 12.5, C₁₃ = 33.1, C₂₂ = 93.3, C₂₃ = 32.4, C₃₃ = 74.6, C₄₄ = 23.7, C₅₅ = 33.9, C₆₆ = 19.2.", "A polycrystal, by Hill's mean: bulk modulus 48.9 GPa, shear modulus 27.8 GPa, Young's modulus 70.0 GPa, Poisson's ratio 0.26.", "With 192 k-points on the coarse mesh in place of 144, the bulk and shear moduli are 48.8 and 27.4 GPa, and single strains' stiffnesses move by up to 5%.", "Held at r²SCANh's lattice and not its own, and with its atoms relaxed, r²SCAN gives a bulk modulus of 47.7 GPa and a shear modulus of 26.2 GPa."], "on_the_method": {"caveats": ["With 192 k-points on the coarse mesh in place of 144, the bulk and shear moduli are 48.8 and 27.4 GPa, and single strains' stiffnesses move by up to 5%."]}}, "run_times": {"this_calculation": ["r²SCAN relaxation in a fixed cell for the elastic constants, 7 runs (6 atoms, 15×15×15 k-mesh): from 35 s (3 steps) to 2.7 min (4 steps) on 16 vCPUs, summing to 12 min.", "r²SCANh relaxation in a fixed cell for the elastic constants, 6 runs (6 atoms, 144 k-points): from 2.7 min (4 steps) to 7.6 min (5 steps) on 16 vCPUs, summing to 28 min.", "r²SCAN single point for the elastic constants, 12 runs (6 atoms): from 8 s (144 k-points) to 10 s (192 k-points) on 4 vCPUs (AMD EPYC), summing to 1.9 min.", "r²SCAN single point for the elastic constants, 6 runs (6 atoms, 15×15×15 k-mesh): 15 to 55 s each on 16 vCPUs, summing to 3.0 min.", "r²SCANh single point for the elastic constants, 6 runs (6 atoms, 192 k-points): 56 s to 1.7 min each on 16 vCPUs (AMD EPYC), summing to 8.2 min.", "Together these used 14 vCPU-hours."]}}